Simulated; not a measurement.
{"formula": "Ba4Sb2F", "space_group": "I4/mmm", "property": "optical response and colour of a metal", "method": {"name": "r²SCAN+rVV10", "program": "dft", "known_error": "In our tests on 21 metals, its reflectance near 633 nm missed the measured one by 4 percentage points in the median, but by 19 to 28 in copper, TiN and AuAl₂, and in an earlier test by 38 in VN."}, "notes": ["The spectrum is that of independent particles, without local fields or spin–orbit coupling. The free electrons' damping isn't calculated, but taken as 0.1 eV. The transitions between bands are smeared by 0.1 eV, and their lifetimes, which would smooth peaks and dips, are left out.", "A reflectance is a flat surface's at normal incidence, and the colour is that of its mirror reflection in daylight. They and ε are means over polarisations. The film is free-standing and has that mean ε, and the sunlight is AM1.5G. The sphere is far smaller than the wavelength, and a value for a range is a mean over photon energy.", "The lowest plasmon is taken as the first energy at which ε₁ rises through zero with an ε₂ under 2, or under 5 if that zero is sharp. The strongest peak of energy loss can lie far higher. Over 8 eV ε₁ often grazes zero, so the plasmon can be many eV wide, and another zero could have counted. Its energy hasn't been tested against measurement."], "structure": {"cell": {"a": 5.226, "c": 18.675}, "sites": [["Ba", "4c", 0, 0.5, 0], ["Ba", "4e", 0, 0, 0.1817], ["Sb", "4e", 0, 0, 0.3665], ["F", "2a", 0, 0, 0]], "relaxed_in": "r²SCAN+rVV10", "starting_structure": "a calculated one from the Alexandria database"}, "values": {"unscreened_plasma_energy_of_free_electrons_eV": 2.2, "least_unscreened_plasma_energy_over_polarisations_eV": 1.69, "polarisation_of_plasmon_and_onset": "across c", "lowest_plasmon_eV": 8.28, "interband_onset_eV": null, "reflectance_percent": {"450 nm": 35, "550 nm": 37, "633 nm": 29, "650 nm": 27}, "permittivity_at_633_nm": {"ε1": 11, "ε2": 2.4}, "interband_ε2": {"0.5 eV": 5.7, "0.75 eV": 7.3, "1 eV": 4.9, "1.25 eV": 1.8, "1.5 eV": 1.0, "2 eV": 2.7, "3 eV": 8.3, "5 eV": 5.6}, "colour_CIELAB": {"L*": 66, "a*": -9, "b*": 0, "C*": 9}, "sunlight_absorbed_by_an_opaque_piece_percent": 70, "daylight_through_a_10_nm_film_percent": 45, "width_of_hyperbolic_range_eV": 0.01, "absorption_of_a_small_sphere_in_water_um2_per_um3": {"400 to 700 nm": 11, "700 to 1350 nm": 7.0}, "mean_interband_ε2_from_800_to_2500_nm": 4.1}, "ground_state": {"method": "r²SCAN+rVV10", "program": "dft", "energy_above_hull_meV_per_atom": 75, "magnetic_order": "none"}, "notes_on_the_results": {"notes": ["The free electrons' plasma energy is 2.20 eV (2.4 across c and 1.7 along c). The plasmon is given for light polarised across c, where the crystal conducts best. That polarisation's ε₁ first rises through zero at 1.15 eV, but with an ε₂ of 3.5 that is too damped to count as a plasmon. With such a loss a zero counts only if its width is under a fifth of its energy, and this one's width is 0.52 eV. The lowest zero that is sharp, or has little loss, is the plasmon at 8.28 eV. By axis, the lowest plasmons are: none under 8 eV (a zero at 1.15 eV is too damped) across c and 0.55 eV along c.", "Up to 8 eV, the mean ε₂ of the transitions between bands has local peaks of 9.1 at 0.8 eV and 11 at 2.5 eV. For light polarised across c, the ε₂ of the transitions between bands is already over 1 at 0.3 eV, the lowest energy that is looked at, so no onset is given. But it falls under 1 higher up. Counting only energies below 5 eV, it stays there longest from 1.62 eV, and that stretch ends at 1.87 eV. A clear window, in which it stays under 1 just above the plasmon, is looked for only where the plasmon lies under 5 eV.", "At 633 nm, depending on the polarisation, it reflects 27% across c and 33% along c, a contrast of 7 points by the unrounded values.", "Between 0.5 and 5 eV, a small sphere of it in water absorbs with its most prominent peak at 1.02 eV, where its cross-section for each volume is 15 μm² per μm³ and ε is −1.3 + 5.7i for the polarisation that absorbs most. By 5 eV that cross-section has risen further, to 75. The sphere's plasmon needs ε₁ near −3.5 and a small ε₂.", "From 0.56 eV to 1.15 eV, ε₁ is negative for one polarisation and positive for another, and that is the widest of several such stretches. But to count as hyperbolic it has to be larger in size than ε₂ in both, and no such range is 0.05 eV wide. Within that stretch it comes nearest at 0.61 eV, where ε is −8.1 + 7.4i across c and 3.5 + 3.2i along c."]}, "run_times": {"this_property": ["r²SCAN+rVV10 single point with independent-particle optics (7 atoms, 243 k-points, 129 bands, k·p interpolation between the k-points): 38 s on 4 vCPUs (AMD EPYC)."]}}